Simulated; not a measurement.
{"property": "capture of carriers at a defect's level", "host": "monoclinic HfO₂", "formula": "HfO2", "space_group": "P2_1/c", "defect": "Ta on a site of Hf next to an interstitial H", "symbol": "Ta_Hf–H_i", "level": "(+2/+1)", "series": ["Capture at the levels of Ta_Hf–H_i in monoclinic HfO₂", "Capture at the (+2/+1) level of Ta_Hf in monoclinic HfO₂, alone and with a neighbouring defect", "Capture at the (+2/+1) level of H_i in monoclinic HfO₂, alone and with a neighbouring defect"], "method": "Every value is calculated by DFT, and not measured, in our plane-wave PAW DFT code. Each is under its method's name: the screened hybrid HSE06; DD-r²SCAN, which is r²SCAN with a share of 1/ε∞ = 0.22 of unscreened exact exchange; the middle-range hybrid HISS; or plain r²SCAN, whose gap is too narrow. The cell has 144 sites, on r²SCAN's lattice, with one mean-value k-point and smooth cutoffs centred on 510 eV (HSE06 and HISS) and 540 eV (DD-r²SCAN and r²SCAN). Each charge's start came from a search of many sites, shapes and spins in r²SCAN and HSE06, on an earlier build. HSE06 relaxed those starts. To find two states that a downhill path joins, one charge's structure is then given the other charge and relaxed. Each method relaxed both states at those spins, and followed each along the line through the minima, with closed shells kept unpolarised. Lower electronic states were searched for at both minima's structures, and not at the other points. The points take a looser SCF tolerance than the default, which moved a test's energy by under 0.2 meV. Where the carrier leaves its orbital on the defect, the difference of the two curves is extended as a straight line. Levels have Kumagai and Oba's correction (Phys. Rev. B 89, 195205), and count from that method's own band edges. The ions beyond the cell are added, as a second vibration that a point charge displaces, to the relaxation energies, Huang–Rhys factors, light, barriers and cross-sections. Cross-sections follow Alkauskas, Yan and Van de Walle (Phys. Rev. B 90, 075202), on each method's anharmonic curves. All take HSE06's electron–phonon coupling with the bands within 26 meV of the edge, uncorrected for the cell's charge, and a point charge's Sommerfeld factor at HSE06's harmonic mean mass. That analysis is by our own code. There is no spin–orbit coupling, dispersion term, vibrational entropy or narrowing of the gap by vibrations.", "lab_check": {"result": "This kind missed most of the marks that were set before it was compared with measurements. Only its levels passed. The figures are HSE06's, mostly for Si, Ge and GaN, and no gate oxide or silicon nitride was checked.", "levels": "Passed in HSE06 and DD-r²SCAN, and missed in the other two. 55 of 57 were found, and missed by 0.13 eV on average (10% of the gap), and by up to 0.67. DD-r²SCAN's missed by 0.13, HISS's by 0.18 and r²SCAN's by 0.28. Differences within a host missed by 0.14 eV, which is 90% of their mean size, though those over 0.2 eV had the right sign in 93% of pairs. The only three in oxides (Ga₂O₃ and ZnO) were all about 0.4 eV too shallow (34 to 71% of their depth). HSE06's gaps of GaN and AlN are 8% too narrow, and the other hybrids' 5 to 16% too wide. Oxides' gaps may be further off.", "relaxation_energies": "Missed. 20 were too large by 0.17 eV on average (53% of the measured mean), as an offset and not a factor, and the other hybrids' were larger still. In GaN about 0.07 eV of that comes from how the measured ones are defined. Changes within a host were good to 28%, and those over 0.1 eV had the right sign in 96% of pairs. Ten phonon energies were 37% too low, largely as they leave out the ions beyond the cell.", "light": "Missed. All 16 energies were too low, by 0.45 eV on average (17%; DD-r²SCAN's missed by 12% and HISS's by 11%) and by up to 1.3 in ZnO, though changes over 0.2 eV within a host all had the right sign. Ten widths in GaN were within 11% on average, but their order was unreliable.", "cross_sections": "Missed badly. 30 of 44 got a value. The 16 that release under three times their relaxation energy were off by a median factor of 10, and by up to 10⁵. The other 14 were off by a median factor of about 6,000, and by up to 10¹⁰ or more, nearly all too low, as were all 7 at attractive centres.", "barriers": "Missed. The cross-sections' own had a value for only 11, which missed by 0.02 eV on average, or as much as their size. Of the 16 classical barriers on the curves, 8 were under 0.1 eV, and the rest were 0.12 to 2.3 eV. So a high barrier or a small cross-section here doesn't show that the real capture is slow."}, "known_error": "A random sample, of 69 levels of 25 defects, was repeated in HSE06 in a cell about twice as large, at one k-point. In gaps over 2 eV the levels moved by 0.3% of the gap on average, the relaxation energies by 1.5% of their mean and the barriers by 5% of theirs. In narrower gaps those were 1.3%, 7% and 27%, the last mostly in a few cases. Cross-sections typically moved under twofold, but at worst by over 10⁵ (in Ge). By the later, fuller set of those repeats, about one in nine distances between the minima, and one in seven Huang–Rhys factors, moved by 10% or more. Searching 26 crossings in all coordinates changed their barriers by about 20% of their mean, and lowered 5 by over 0.1 eV. In a small cell, VASP's HSE06 repeated 172 sums of the two relaxation energies to 0.3% of their mean in the wider gaps, and to 0.5% in the narrower. In one more it ended in another electronic state, and was 55% higher. A barrier that rests on an extended curve is rough. Searching 61 defects again, with three times the random moves, found a lower state at 7 of their 183 stable charges (4%).", "definitions": "Q is the mass-weighted distance along the straight line from the higher charge's minimum (x = 0) to the lower's (x = 1). A charge's relaxation energy is its energy at the other's structure above its own minimum. Its phonon energy is from the cell's curvature along Q about that minimum, and its Huang–Rhys factor counts the phonons in its relaxation. A barrier on the curves is the least classical energy at which the two states meet, with the carrier at its band's edge. Tunnelling or a crossing off the line can make a real activation energy far lower, and a repulsive centre's field adds to it. Marcus's is (released − λ)²/4λ, for the mean relaxation energy λ, where the two are within twofold. A capture is inverted if it releases more than the final charge's relaxation energy. Light's energies are vertical ones, between the level and that band's edge. They're given where they lie in the gap and both charges keep the carrier on the defect, and don't show that it glows. A width is at half height, for a Gaussian. It takes one vibration along the line for all those in the cell, and so is narrower than they would give wherever soft and stiff ones both take part. A cross-section is for direct capture by many phonons alone, into one final structure, and is the coefficient over √(3kT/m), with the density-of-states mass. It leaves out capture through excited or hydrogen-like states, other vibrations, Auger capture and light, so a real one can be far larger. The carrier is taken to be in its band, though many oxides trap holes by themselves. A host's atom between the sites, with an empty site beside it, has sometimes just swung aside by about 1 Å, with its bonds whole. A small v is a vacancy.", "notes_with_values_in_HSE06_unless_they_name_another_method": ["In this host HSE06 traps a hole with no defect, about 0.11 eV from its band's edge. So a defect binds one only by as much as its level is deeper than that.", "Some of these results are doubtful; see the notes after them."], "band_gap_eV": {"HSE06": 5.72, "DD-r²SCAN": 6.58, "HISS": 6.58, "r²SCAN": 4.59}, "level_above_valence_band_eV": {"HSE06": 4.38, "DD-r²SCAN": 4.76, "HISS": 4.87, "r²SCAN": 3.67}, "distance_between_the_minima_u½Å": {"HSE06": 1.31, "DD-r²SCAN": 1.34, "HISS": 1.3, "r²SCAN": 1.4}, "longest_move_of_an_atom_Å": {"HSE06": 0.12, "DD-r²SCAN": 0.12, "HISS": 0.12, "r²SCAN": 0.17}, "part_of_each_relaxation_energy_from_ions_beyond_the_cell_eV": 0.28, "states": [{"charge": 2, "net_spin_μB": 0, "structure_in_HSE06": "One Ta lies on a 7-fold site of Hf, with 7 O at 1.94 to 2.20 Å. One H lies between the sites, with 1 O at 0.97 Å. Those two atoms are 2.98 Å apart.", "relaxation_energy_eV": {"HSE06": 0.9, "DD-r²SCAN": 0.95, "HISS": 0.98, "r²SCAN": 0.88}, "phonon_energy_meV": {"HSE06": 56, "DD-r²SCAN": 57, "HISS": 60, "r²SCAN": 51}, "Huang_Rhys_factor": {"HSE06": 14.0, "DD-r²SCAN": 15.0, "HISS": 15.0, "r²SCAN": 15.0}}, {"charge": 1, "net_spin_μB": 1, "structure_in_HSE06": "One Ta lies on a 7-fold site of Hf, with 7 O at 2.01 to 2.26 Å. One H lies between the sites, with 1 O at 0.97 Å. Those two atoms are 2.92 Å apart.", "relaxation_is_a_rough_one_from_an_extended_curve_in": "r²SCAN", "relaxation_energy_eV": {"HSE06": 0.85, "DD-r²SCAN": 0.92, "HISS": 0.96, "r²SCAN": 0.75}, "phonon_energy_meV": {"HSE06": 54, "DD-r²SCAN": 55, "HISS": 58, "r²SCAN": 47}, "Huang_Rhys_factor": {"HSE06": 14.0, "DD-r²SCAN": 15.0, "HISS": 15.0, "r²SCAN": 13.0}}], "electron_capture": {"reaction": "Ta_Hf–H_i(+2) + e⁻ → Ta_Hf–H_i(+1)", "centre": "attractive", "energy_released_eV": {"HSE06": 1.34, "DD-r²SCAN": 1.82, "HISS": 1.7, "r²SCAN": 0.91}, "barrier_rests_on_an_extended_curve_in": "HSE06, DD-r²SCAN and r²SCAN", "barrier_on_the_curves_eV": {"HSE06": 0.08, "r²SCAN": 0.01}, "Marcus's_barrier_eV": {"HSE06": 0.06, "DD-r²SCAN": 0.21, "HISS": 0.14, "r²SCAN": 0.0}, "emitted_light_eV": {"HSE06": 0.48, "DD-r²SCAN": 0.9, "HISS": 0.75}, "its_width_at_0_K_eV": {"DD-r²SCAN": 0.55, "HISS": 0.58}, "absorbed_light_that_frees_the_carrier_eV": {"HSE06": 2.24, "DD-r²SCAN": 2.77, "HISS": 2.68, "r²SCAN": 1.79}, "doubts_on_the_cross_section": "A value over 2.7e-14 cm² passes what s-wave scattering allows at 300 K, so it only shows that the capture is very fast.", "direct_multiphonon_cross_section_at_300_K_cm²": {"HSE06": 2.1e-13, "DD-r²SCAN": 9.3e-15, "HISS": 4.1e-14, "r²SCAN": 9.8e-13}, "its_range_among_the_hybrids_in_decades": 1.4, "in_HSE06": {"coupling_eV_per_u½Å": 0.096, "coupling_taken_at": "Ta_Hf–H_i(+1)", "Sommerfeld_factor_at_300_K": 21.0, "coefficient_at_300_K_cm³_per_s": 2e-06, "cross_section_cm²": {"150 K": 3.5e-13, "450 K": 1.8e-13}, "its_activation_energy_near_300_K_eV": -0.01}}, "hole_capture": {"reaction": "Ta_Hf–H_i(+1) + h⁺ → Ta_Hf–H_i(+2)", "centre": "repulsive", "energy_released_eV": {"HSE06": 4.38, "DD-r²SCAN": 4.76, "HISS": 4.87, "r²SCAN": 3.67}, "barrier_on_the_curves_eV": {"HSE06": "over 2.5", "DD-r²SCAN": "over 2.5", "HISS": "over 2.5"}, "Marcus's_barrier_eV": {"HSE06": "over 2.5", "DD-r²SCAN": "over 2.5", "HISS": "over 2.5", "r²SCAN": "over 2.5"}, "emitted_light_eV": {"HSE06": 3.48, "DD-r²SCAN": 3.81, "HISS": 3.89, "r²SCAN": 2.8}, "its_width_at_0_K_eV": {"HSE06": 0.56, "DD-r²SCAN": 0.58, "HISS": 0.59, "r²SCAN": 0.55}, "absorbed_light_that_frees_the_carrier_eV": {"HSE06": 5.24, "DD-r²SCAN": 5.68, "HISS": 5.83}, "doubts_on_the_cross_section": "In HSE06 the capture releases over three times its relaxation energy, where one vibration gives far too little, and other routes usually take over.", "direct_multiphonon_cross_section_at_300_K_cm²": {"HSE06": "under 1e-24", "DD-r²SCAN": "under 1e-24", "HISS": "under 1e-24", "r²SCAN": "under 1e-24"}, "in_HSE06": {"coupling_eV_per_u½Å": 0.0053, "coupling_taken_at": "Ta_Hf–H_i(+2)", "Sommerfeld_factor_at_300_K": 0.0014}}, "agreement_between_methods": {"the_level_lies": {"in the gap's upper half": "HSE06, DD-r²SCAN, HISS and r²SCAN"}, "the_lower_barrier_on_the_curves_is": {"the electron's": "HSE06, DD-r²SCAN, HISS and r²SCAN"}, "the_electron's_capture_is": {"inverted": "HSE06, DD-r²SCAN, HISS and r²SCAN"}, "the_hole's_capture_is": {"inverted": "HSE06, DD-r²SCAN, HISS and r²SCAN"}, "range_of_λ_among_the_hybrids_as_percent_of_its_mean": 10}, "atoms_in_HSE06": {"orbital_that_takes_the_carrier": "By Löwdin's projections at x = 0.5 and one k-point, which can make like atoms differ, it has 70% on Ta1 (mostly d), and 2% on the half of the atoms that is furthest from the defect.", "bonds_and_near_distances_that_change_most_Å_from_+2_to_+1": ["Hf4–O6 2.334 → 2.216", "O6–Ta1 2.057 → 2.168", "O3–Ta1 1.940 → 2.011", "Hf3–O3 2.219 → 2.154", "O9–Ta1 2.202 → 2.262", "O7–Ta1 2.059 → 2.114"], "columns": "atom | place at x = 0, in Å from the defect's middle | move to x = 1, in Å | moments at x = 0 and 1, in μB | Bader charges likewise", "nearest_atoms": ["Ta1 | -0.59 -0.14 1.36 | 0.00 0.01 0.01 | 0.00 0.71 | 3.11 2.67", "H1 | 0.59 0.14 -1.36 | 0.00 -0.03 0.06 | 0.00 0.01 | 0.60 0.60", "O1 | 0.95 -0.62 -1.83 | 0.00 0.01 0.01 | 0.00 0.01 | -1.33 -1.33", "O2 | 1.56 1.76 -0.99 | 0.01 0.02 -0.01 | 0.00 0.00 | -1.37 -1.37", "O3 | 0.54 -1.56 0.67 | -0.01 -0.09 -0.01 | 0.00 0.02 | -1.31 -1.34", "O4 | 1.04 0.93 1.60 | 0.01 0.06 0.02 | 0.00 0.01 | -1.32 -1.34", "O5 | 0.12 -0.75 3.18 | 0.03 -0.04 0.03 | 0.00 0.02 | -1.33 -1.34", "O6 | -1.18 1.27 -0.01 | 0.00 0.09 -0.07 | 0.00 0.04 | -1.38 -1.41", "O7 | -2.10 -1.21 2.27 | -0.03 -0.02 0.04 | 0.00 0.01 | -1.37 -1.39", "O8 | -1.62 1.38 2.53 | -0.02 0.03 0.01 | 0.00 0.02 | -1.39 -1.40", "O9 | -1.70 -1.14 -0.26 | -0.04 -0.02 -0.02 | 0.00 0.02 | -1.39 -1.40", "O10 | -0.79 1.42 -2.66 | 0.00 0.00 -0.03 | 0.00 0.00 | -1.41 -1.41", "Hf1 | 2.90 0.36 -1.72 | 0.00 0.01 0.00 | 0.00 0.00 | 2.77 2.76", "Hf2 | 0.27 -0.08 -3.94 | 0.00 0.00 0.00 | 0.00 0.00 | 2.77 2.77", "Hf3 | -0.23 -2.38 -1.25 | 0.00 0.01 0.02 | 0.00 0.01 | 2.78 2.78", "Hf4 | -0.14 2.93 -1.28 | -0.01 -0.01 0.00 | 0.00 0.01 | 2.77 2.77"]}, "curves_in_HSE06": {"columns": "x | Q in u½Å | the cell's energy in eV above its own minimum, of Ta_Hf–H_i(+2) | of Ta_Hf–H_i(+1). Brackets mark a point that the curve leaves out, as one charge's electrons are changing their state there or before it, and a dash one that wasn't obtained.", "points": ["-1.94 | -2.54 | 2.612 | –", "-1.45 | -1.89 | 1.410 | –", "-0.96 | -1.26 | 0.608 | –", "-0.47 | -0.62 | 0.144 | (1.129)", "0.00 | 0.00 | 0.000 | 0.571", "0.25 | 0.33 | 0.039 | 0.326", "0.50 | 0.65 | 0.156 | 0.146", "0.75 | 0.98 | 0.349 | 0.037", "1.00 | 1.31 | 0.615 | 0.000", "1.49 | 1.95 | 1.345 | 0.141", "2.01 | 2.63 | 2.419 | 0.600", "2.54 | 3.33 | 3.827 | 1.400", "3.10 | 4.06 | 5.636 | 2.602"]}, "host_crystal": {"primitive_cell_Å": ["5.1136 0.0000 -0.0068", "0.0000 5.1816 0.0000", "-0.8647 0.0000 5.2237"], "supercell_matrix": [[-1, 2, -1], [1, 2, 1], [2, -1, -1]], "nearest_image_Å": 12.4, "means_over_directions_in_r²SCAN": {"optical_permittivity": 4.55, "static_permittivity": 17.6, "mean_longitudinal_optical_phonon_meV": 83}, "masses_of_one_band_and_valley_in_HSE06": {"electron": {"density_of_states": 1.6, "harmonic_mean": 1.3}, "hole": {"density_of_states": 3.1, "harmonic_mean": 2.7}}}, "notes_on_the_results": {"notes_with_values_in_HSE06_unless_they_name_another_method": ["This Ta_Hf–H_i(+1) lies 0.04 eV above the lowest that was found at that charge. The level between the two charges' lowest states is at 4.34 eV from the valence band's edge.", "Ta_Hf–H_i(+1) is never the lowest charge (a negative U), by at least 0.67 eV: +2 and 0 are equal at 3.67 eV from the valence band's edge.", "In the search for starts this pair at +2 lay above its separated parts at every Fermi level, so there it isn't bound, and would last only while they can't move.", "When the lowest Ta_Hf–H_i(+1) was given a hole, it relaxed to a state 0.23 eV above the lowest Ta_Hf–H_i(+2)."]}, "run_times": ["HSE06 relaxation and search for lower electronic states in our DFT code, 4 runs (145 atoms): 28 to 77 s each on one H100.", "HSE06 in our DFT code: both charges' relaxations, the points of both curves, and the searches for lower electronic states (145 atoms): 273 s on one H100.", "HSE06 relaxation of the perfect supercell, and band edges in the primitive cell, in our DFT code (144 atoms): 19 s on one H200.", "HSE06 electron–phonon couplings with the band edges in our DFT code (145 atoms): 197 s on one H100.", "DD-r²SCAN in our DFT code: both charges' relaxations, the points of both curves, and the searches for lower electronic states (145 atoms): 383 s on one H100.", "DD-r²SCAN relaxation of the perfect supercell, and band edges in the primitive cell, in our DFT code (144 atoms): 17 s on one H200.", "HISS in our DFT code: both charges' relaxations, the points of both curves, and the searches for lower electronic states (145 atoms): 355 s on one H100.", "HISS relaxation of the perfect supercell, and band edges in the primitive cell, in our DFT code (144 atoms): 49 s on one H200.", "r²SCAN in our DFT code: both charges' relaxations, the points of both curves, and the searches for lower electronic states (145 atoms): 1,356 s on 32 vCPUs (AMD EPYC 9755).", "r²SCAN relaxation of the perfect supercell, and band edges in the primitive cell, in our DFT code (144 atoms): 20 s on 32 vCPUs (AMD EPYC)."]}